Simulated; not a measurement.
{"formula": "YIrIn5", "space_group": "P4/mmm", "property": "Mössbauer parameters", "of": {"nucleus": "193Ir"}, "method": {"name": "r²SCAN", "program": "dft", "known_error": "These runs use's own PAW data, which differ from the ground state's."}, "notes": ["Spin–orbit coupling is left out, which can move the gradients at and beside Ir and In. In our tests it moved some heavy elements' by next to nothing, and Bi's in Bi₂Se₃ by over half."], "values": {"sites": {"Ir": {"isomer_shift_mm_per_s": -0.81, "quadrupole_splitting_mm_per_s": 0.68, "Vzz_1e21_V_per_m2": 4.42, "asymmetry": 0, "Vzz_axis": "along c"}}}, "structure": {"cell": {"a": 4.644, "c": 7.444}, "sites": [["Y", "1a", 0, 0, 0], ["Ir", "1b", 0, 0, 0.5], ["In", "1c", 0.5, 0.5, 0], ["In", "4i", 0, 0.5, 0.3012]], "relaxed_in": "r²SCAN", "starting_structure": "a calculated one from the Open Quantum Materials Database"}, "ground_state": {"method": "r²SCAN", "program": "dft", "energy_above_hull_meV_per_atom": 0, "magnetic_order": "none"}, "notes_on_the_results": {"notes": ["The parameters are for atoms at rest. Velocities are for the γ ray of 73 keV. The splitting has the sign of eQVzz, for the ground level's tabulated quadrupole moment Q of +751 mb (Stone, IAEA, INDC(NDS)-0833, 2021).", "At Ir, a coarser mesh of k-points changes the quadrupole splitting by 0.08 mm/s.", "By Löwdin's projections in the DFT code, Ir's d orbitals hold 8.24 electrons, and dxy + dx²−y² − (dxz + dyz)/2 − dz² is −0.01, with z along the axis of Vzz. These counts move charge from anions to cations, so they compare only between sites with like neighbours, and to about 0.03 electron. A positive imbalance makes Vzz more positive, but uneven p orbitals, which aren't counted, often outweigh it.", "The isomer shift is against Ir metal, from the density at the nucleus by a straight line that is fitted to the measured shifts of 7 sites. So few sites make the known error itself unsure, and five of them are complex ions, which we calculated in salts of our own choice."]}, "run_times": {"this_property": ["r²SCAN single point with electric field gradients (7 atoms, 2,592 k-points): 35 s on 4 vCPUs (Intel Xeon).", "r²SCAN single point with electric field gradients on a coarser k-mesh as a check (7 atoms, 1,210 k-points): 39 s on 4 vCPUs (Intel Xeon).", "r²SCAN single point (7 atoms, 576 k-points): 21 s on 4 vCPUs (AMD EPYC).", "Together these used 6.3 vCPU-minutes."]}}